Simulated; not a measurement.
{"formula": "Nb4AlC3", "space_group": "P6_3/mmc", "property": "the elastic constants, and the bulk, shear and Young's moduli", "method": {"name": "small strains, starting from the crystal as relaxed in rVV10", "program": "VASP 6.6.1", "run_in": "rVV10", "as_run": ["VASP strained the relaxed crystal, in rVV10."], "in_general": "The cell is strained slightly along each independent direction, its atoms are relaxed, and the elastic constants are read from the stresses, in the ground state's own method and magnetic order. The moduli are Hill's means for a dense polycrystal at 0 K. They say how a perfect crystal gives at first, and nothing of when it yields or breaks. Our DFT code, VASP or ABINIT gives the forces and stresses, and our own scripts fit the constants to them. Outside our DFT code they also relax the atoms, and they correct VASP's stress for its cutoff."}, "notes": ["VASP strained the relaxed crystal, in rVV10."], "caution": "Some of these results are doubtful; see the notes after them.", "structure": {"cell": {"a": 3.168, "c": 24.412}, "sites": [["Nb", "4e", 0, 0, 0.1575], ["Nb", "4f", "1/3", "2/3", 0.0552], ["Al", "2c", "1/3", "2/3", 0.25], ["C", "2a", 0, 0, 0], ["C", "4f", "1/3", "2/3", 0.6086]], "relaxed_in": "rVV10", "starting_structure": "a calculated one from the Materials Project"}, "values": {"bulk_modulus_in_GPa": 210, "shear_modulus_in_GPa": 141, "Young's_modulus_in_GPa": 347}, "notes_on_the_results": {"notes": ["Elastic constants in GPa (atoms relaxed under strains of about 2%, x along a and y in the plane of a and b): C₁₁ = 405, C₁₂ = 120, C₁₃ = 128, C₃₃ = 335, C₄₄ = 157.", "A polycrystal, by Hill's mean: bulk modulus 210 GPa, shear modulus 141 GPa, Young's modulus 347 GPa, Poisson's ratio 0.23.", "A strain moves atoms by up to 0.06 Å, so a constant may depend on the strain's size."]}, "run_times": {"this_calculation": ["The learned potential PET-OMat, finite-difference Hessian to precondition DFT's relaxation, 5 runs (16 atoms): 10 to 12 s each on 4 vCPUs (AMD EPYC), summing to 54 s.", "VASP, rVV10 relaxation in a fixed cell for the elastic constants, 5 runs (16 atoms, 972 k-points): from 9.1 min (3 steps) to 32 min (4 steps) on 32 vCPUs (AMD EPYC), summing to 86 min.", "VASP, rVV10 single point for the elastic constants (16 atoms, 972 k-points): 2.3 min on 32 vCPUs (AMD EPYC).", "Together these used 47 vCPU-hours."]}}